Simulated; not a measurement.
{"formula": "Sc8Ge3Te4S", "space_group": "R-3m", "property": "Bader charges", "method": {"name": "r²SCAN, with Bader's analysis of the density", "program": "our DFT code", "known_error": "In our tests on over 100 crystals, our DFT code's and VASP's mean charges of an element differed by 0.01 e in the median, and by about 0.3 e at most, in perchlorates, where our DFT code's match a calculation with all the electrons."}, "notes": ["A Bader charge is not an oxidation state: in a salt it's usually smaller, and in an alloy it also counts how the atoms share the space.", "Our own script averages the atoms' charges, and gives any maximum of the density on a bond between two like atoms of a non-metal or metalloid to those atoms.", "Electrons between the atoms, as in an electride, count as an atom's unless the density has a maximum there.", "The values leave out spin–orbit coupling."], "structure": {"cell": {"a": 7.964, "c": 19.987}, "sites": [["Sc", "6c", 0, 0, 0.2394], ["Sc", "18h", 0.1653, 0.8347, 0.0954], ["Ge", "9d", 0.5, 0, 0.5], ["Te", "3a", 0, 0, 0], ["Te", "9e", 0.5, 0, 0], ["S", "3b", 0, 0, 0.5]], "relaxed_in": "r²SCAN", "starting_structure": "a calculated one from the Alexandria database"}, "values": {"mean_charges_e": {"Sc": 1.6, "Ge": -1.97, "Te": -1.33, "S": -1.57}, "mean_basin_volumes_Å3": {"Sc": 11.9, "Ge": 31.8, "Te": 36.9, "S": 27.9}}, "ground_state": {"method": "r²SCAN", "program": "our DFT code", "energy_above_hull_meV_per_atom": 10, "magnetic_order": "none"}, "run_times": {"this_property": ["Our DFT code, r²SCAN single point with Bader charges (16 atoms, 700 k-points): 27 s on 16 vCPUs (AMD EPYC)."]}}